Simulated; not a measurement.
{"formula": "Tl2NbBr4Cl2", "space_group": "C2/m", "property": "band gap", "method": {"name": "HSE06, without phonons or spin–orbit coupling", "program": "dft", "known_error": "In our one test on a magnet of a 4d or 5d metal HSE06's gap was about 2 eV wider than the measured one, and in 44 magnetic insulators of 3d metals it missed by 0.7 eV on average."}, "notes": ["Whether the gap is direct is judged in the zone of the magnetic cell, which is twice as large as the crystal's primitive cell and folds its bands.", "Spin–orbit coupling, which is left out, may narrow this gap.", "In our tests on 202 insulators with thallium, it took 0.15 eV off the gap in the median, and up to 1.0.", "An atomic sphere holds only a third to three quarters of a 4d or 5d ion's spin.", "The remaining notes are on the crystal's structure and ground state.", "r²SCAN+rVV10 can choose the wrong magnetic order, or give one to a crystal that really has none."], "caution": "The crystal's structure or ground state is in some doubt; see the notes after the results.", "values": {"band_gap_eV": 1.58, "gap_type": "indirect", "least_direct_gap_eV": 1.68, "band_gap_with_spin_orbit_eV": null, "sizes_of_the_largest_moments_within_atomic_spheres_μB": {"Nb": 0.61}}, "structure": {"cell": {"a": 11.816, "b": 7.431, "c": 5.983, "beta": 94.96}, "sites": [["Tl", "4i", 0.3488, 0, 0.7437], ["Nb", "2a", 0, 0, 0], ["Br", "8j", 0.1061, 0.2516, 0.7961], ["Cl", "4i", 0.1456, 0, 0.2929]], "relaxed_in": "r²SCAN+rVV10", "starting_structure": "a calculated one from the Alexandria database"}, "ground_state": {"method": "r²SCAN+rVV10", "program": "dft", "energy_above_hull_meV_per_atom": 2, "band_gap_eV": 0.56, "band_gap_with_spin_orbit_eV": 0.56, "magnetic_order": "antiferromagnetic"}, "notes_on_the_results": {"notes": ["HSE06 with spin–orbit coupling isn't set up here for magnets. The change that the coupling makes in r²SCAN+rVV10 would leave a gap of 1.58 eV, but what it does to this partly filled shell there needn't hold in HSE06.", "The remaining notes are on the crystal's structure and ground state.", "The crystal's strongest bonds, judged by their lengths, formed layers before its relaxation, and now form a three-dimensional network."]}, "run_times": {"this_property": ["HSE06 single point with band energies (18 atoms, 18 k-points, bands at 8 k-points, spin-polarised): 60 s on 32 vCPUs (Intel Xeon)."]}}